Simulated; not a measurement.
{"formula": "SrYAl4", "space_group": "F-43m", "property": "relaxed structure and formation energy", "method": {"name": "r²SCAN", "program": "dft", "known_error": "On alloys and other crystals with few anions or none in our tests, it missed measured formation enthalpies by 0.05 eV per atom and volumes by 1.5% on average. Its competing phases and elements may have used any of our builds. Put on one zero, their energies agreed within 0.13 meV per atom in nine of ten, but about one magnetic run in fifty ended in another state."}, "notes": ["A learned potential took the relaxation's first steps, and DFT finished it. No distortion of lower symmetry was looked for, except any that an order of spins or orbitals brings, so the crystal may be unstable against one.", "The hull is built from a list of measured and predicted phases of these elements, in the same method. Most of those were relaxed by a learned potential and then loosely by DFT, which in a few left the potential's cell as it was.", "In our tests the cohesive energies of 22 transition metals missed by 0.4 eV per atom on average, and a compound carries its elements' errors in proportion.", "The states at the Fermi level are averaged over about 0.1 eV.", "The formation energy is relative to fcc Sr (ferromagnetic in r²SCAN, unlike the real metal; the moments lower that metal by about 8 meV per Sr atom), hcp Y (ferromagnetic in r²SCAN, unlike the real metal; the moments lower that metal by about 40 meV per Y atom) and fcc Al.", "Our list of phases has no other structure of this formula, so none was compared."], "values": {"formation_energy_eV_per_atom": -0.388, "energy_above_hull_meV_per_atom": 52, "cohesive_energy_eV_per_atom": 3.77, "band_gap_eV": 0.0, "states_at_fermi_level_per_eV_per_atom": 0.46, "unenhanced_sommerfeld_coefficient_mJ_per_K2_per_mol_of_atoms": 1.08, "density_g_per_cm3": 3.63, "volume_Å3_per_atom": 21.67, "magnetic_order": "none", "dimensions_of_bonding": 3, "is_polar": false, "nearest_neighbours_Å": {"Al–Al": 2.83, "Y–Al": 3.33, "Sr–Al": 3.34}, "neighbours": {"Sr": "12 Al at 3.34 Å and 4 Y at 3.48 Å", "Y": "12 Al at 3.33 Å and 4 Sr at 3.48 Å", "Al": "6 Al (3 at 2.83 and 3 at 2.86 Å), 3 Y at 3.33 Å and 3 Sr at 3.34 Å [icosahedron]"}, "lowest_mixture_of_other_formulas": [{"formula": "SrAl2", "space_group": "Imma", "share_of_atoms": 0.5, "formation_energy_eV_per_atom": -0.3, "structure_is_from": "the Materials Project"}, {"formula": "YAl2", "space_group": "Fd-3m", "share_of_atoms": 0.5, "formation_energy_eV_per_atom": -0.581, "structure_is_from": "the Materials Project"}], "energy_above_that_mixture_meV_per_atom": 52}, "structure": {"cell": {"a": 8.042}, "sites": [["Sr", "4a", 0, 0, 0], ["Y", "4c", 0.25, 0.25, 0.25], ["Al", "16e", 0.6245, 0.6245, 0.6245]], "relaxed_in": "r²SCAN", "before_relaxation": {"source": "a calculated one from the Alexandria database", "space_group": "F-43m", "cell": {"a": 8.056}, "sites": [["Sr", "4a", 0, 0, 0], ["Y", "4c", 0.25, 0.25, 0.25], ["Al", "16e", 0.6245, 0.6245, 0.6245]]}}, "notes_on_the_results": {"notes": ["No lower state came from starting with parallel or opposed spins."]}, "run_times": {"relaxation_and_ground_state": ["The learned potential PET-MAD, first guess at the structure, which DFT may not use (6 atoms): 12 s on 4 vCPUs (AMD EPYC).", "r²SCAN single point, 7 runs: from 4 s (6 atoms, 6×6×6 k-mesh, light settings) to 13 s (12 atoms, 108 k-points, spin-polarised, light settings) on 4 vCPUs (AMD EPYC), summing to 56 s.", "r²SCAN relaxation (6 atoms, 7×7×7 k-mesh, 4 steps): 11 s on 4 vCPUs (AMD EPYC).", "r²SCAN single point with band energies (6 atoms, 7×7×7 k-mesh, bands at 72 k-points): 12 s on 4 vCPUs (AMD EPYC).", "Together these used 6.1 vCPU-minutes."]}}